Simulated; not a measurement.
{"formula": "Fe5Rh6Pt", "space_group": "Cmmm", "property": "magnetic ground state among collinear orders", "method": {"name": "r²SCAN", "program": "dft", "known_error": "On metals of V to Ni other than oxides and halides in our tests, it told rightly whether a magnet has a net moment or is an antiferromagnet in 82 of 96, made strong magnets' net moments 14% too large on average, and gave moments to 13 of 22 that have no magnetic order. Its competing phases and elements may have used any of our builds. Put on one zero, their energies agreed within 0.13 meV per atom in nine of ten, but about one magnetic run in fifty ended in another state."}, "notes": ["The moments are spins alone, and a site's is that within a sphere whose radius is about 0.4 of its atom's shortest bond.", "A label such as Fe1 counts that element's sites, in the structure's order.", "The values with spin–orbit coupling rest on a further run, with no atom moved and the spins started along c. All the others leave it out.", "Moments that are too large can reverse the polarisation's sign, as they do in iron.", "r²SCAN puts the magnetic metals Cr, Fe and Co too low in energy beside many of their compounds, so one that has been made can seem unstable, most of all where that element is among its competing phases.", "In our tests r²SCAN made most magnetic metals' net moments too large, a few by over half. A weak moment can be several times too large, and even a large one may not be real.", "The magnetic orders were compared without spin–orbit coupling, which is strong on Rh, and can change which is lowest."], "caution": "Some of these results are doubtful; see the notes after them.", "structure": {"cell": {"a": 4.234, "b": 12.713, "c": 6.108}, "sites": [["Fe", "2a", 0, 0, 0], ["Fe", "4i", 0, 0.3327, 0], ["Fe", "4j", 0, 0.3404, 0.5], ["Rh", "4l", 0, 0.5, 0.23], ["Rh", "8n", 0, 0.1718, 0.2444], ["Pt", "2d", 0, 0, 0.5]], "relaxed_in": "r²SCAN", "starting_structure": "a calculated one from the Alexandria database"}, "values": {"magnetic_order": "ferromagnetic", "kind_of_order_is_decided_in_this_method": true, "net_moment_μB_per_formula_unit": 23.03, "magnetisation_T": 1.63, "site_moments_μB": {"Fe1": 3.37, "Fe2": 3.42, "Fe3": 3.47, "Rh1": 0.98, "Rh2": 1.07, "Pt": 0.3}, "spin_polarisation_at_fermi_level_percent": -48, "with_spin_orbit": {"sizes_of_spin_moments_μB": {"Fe": {"from": 3.36, "to": 3.46}, "Rh": {"from": 0.94, "to": 1.06}, "Pt": 0.23}, "net_spin_moment_μB_per_formula_unit": 22.8}, "without_it_on_the_same_k_points": {"sizes_of_spin_moments_μB": {"Fe": {"from": 3.35, "to": 3.47}, "Rh": {"from": 0.94, "to": 1.06}, "Pt": 0.24}, "net_spin_moment_μB_per_formula_unit": 22.81}, "list_of_orders": [{"order": "parallel spins", "energy_meV_per_magnetic_atom": 0}, {"order": "spins opposed in none of the Fe2–Fe2 pairs at 2.98 Å, all of the Fe1–Fe2 pairs at 3.00 Å, none of the Fe2–Fe3 pairs at 3.06 Å and none of the Fe3–Fe3 pairs at 3.12 Å", "energy_meV_per_magnetic_atom": 104}, {"order": "spins opposed in none of the Fe2–Fe2 pairs at 2.98 Å, none of the Fe1–Fe2 pairs at 3.00 Å, half of the Fe2–Fe3 pairs at 3.06 Å and none of the Fe3–Fe3 pairs at 3.12 Å", "energy_meV_per_magnetic_atom": 111}, {"order": "spins opposed in all of the Fe2–Fe2 pairs at 2.98 Å, all of the Fe1–Fe2 pairs at 3.00 Å, all of the Fe2–Fe3 pairs at 3.06 Å and all of the Fe3–Fe3 pairs at 3.12 Å", "energy_meV_per_magnetic_atom": 149}]}, "ground_state": {"method": "r²SCAN", "program": "dft", "energy_above_hull_meV_per_atom": 37}, "notes_on_the_results": {"notes": ["By their coarse meshes of k-points, the list's energies can be several meV off.", "The polarisation is averaged over about 0.1 eV, and is negative since it favours the minority spin.", "The crystal's relaxation moved far from the starting structure.", "This is the lowest state found from 35 collinear starts. The list's distances and energies, per Fe, are from rougher runs with fewer k-points, on the structure relaxed from parallel spins. With the two compared states relaxed and with the full k-points, the best other state lies 98 meV per Fe higher. The list leaves out further states, from +124 up."]}}